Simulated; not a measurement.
{"formula": "LaScAg", "space_group": "P4/nmm", "property": "plasma frequency and Fermi velocity", "method": {"name": "r²SCAN", "program": "The DFT code and BoltzTraP2 26.3.1", "known_error": "In our tests on 28 metals, its plasma frequencies missed the measured ones by 13% in the median and were mostly too high, most of all in the magnets Fe and FeSn, at 1.7 and 2.6 times the measured."}, "notes": ["BoltzTraP2 interpolated the bands from 770 irreducible k-points. The sums over the Fermi surface are at 300 K, without spin–orbit coupling. The plasma frequency is Drude's, unscreened. All electrons are taken to have one mean free path λ, which isn't calculated. Correlations that make electrons heavier are left out."], "values": {"plasma_frequency_eV": 3.24, "rms_fermi_velocity_1e5_m_per_s": 3.41, "resistivity_times_mean_free_path_1e-16_ohm_m2": 16.8, "lowest_plasma_frequency_eV": 2.91, "highest_plasma_frequency_eV": 3.83, "resistivity_times_mean_free_path_along_best_axis_1e-16_ohm_m2": 13.1, "resistivity_times_mean_free_path_along_worst_axis_1e-16_ohm_m2": 19.5}, "structure": {"origin_choice": 2, "cell": {"a": 4.772, "c": 7.167}, "sites": [["La", "2c", 0.25, 0.25, 0.379], ["Sc", "2a", 0.75, 0.25, 0], ["Ag", "2c", 0.25, 0.25, 0.7906]], "relaxed_in": "r²SCAN", "starting_structure": "a calculated one from the Alexandria database"}, "ground_state": {"method": "r²SCAN", "program": "dft", "energy_above_hull_meV_per_atom": 11, "magnetic_order": "none"}, "notes_on_the_results": {"notes": ["The plasma frequency is 2.91 eV in the ab plane and 3.83 along c, with a root mean square of 3.24. On their own k-mesh, these sums have 0.94 states per eV and atom at the Fermi level.", "The resistivity times λ is 19.5 × 10⁻¹⁶ Ω m² in the ab plane and 13.1 along c, with a harmonic mean of 16.8."]}, "run_times": {"this_property": ["r²SCAN single point with band energies, 2 runs (6 atoms, 256 k-points): 16 s (bands at 60 k-points) and 18 s (bands at 129 k-points) on 4 vCPUs (AMD EPYC).", "r²SCAN single point with band energies, 5 runs (6 atoms, 256 k-points): from 8 s (bands at 320 k-points) to 13 s (bands at 770 k-points) on 16 vCPUs (AMD EPYC), summing to 52 s.", "BoltzTraP2, band interpolation and Boltzmann transport, 4 runs (6 atoms, 5 bands): from 3 s (60 irreducible k-points) to 9 s (770 irreducible k-points) on 4 vCPUs (AMD EPYC), summing to 20 s.", "Together these used 17 vCPU-minutes."]}}